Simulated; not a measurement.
{"formula": "Ge2SeS", "space_group": "P2_1/m", "property": "point defect", "of": {"defect": "S vacancy"}, "method": {"name": "r²SCAN+rVV10 supercell at one k-point, searched from several starting structures in PBEsol, corrected for its size, and set against HSE06's band edges", "program": "VASP 6.6.1, with our DFT code for the band edges and the permittivity, and pydefect 0.10.1 for the correction", "known_error": "Seven anion vacancies' levels were 0.6 eV from measured ones on average; formation energies were 0.5 eV off for Schottky and Frenkel pairs, nearly all in halides, and a like calculation of neutral oxygen vacancies was 0.8 eV off."}, "notes": ["Charges from +2 to 0 were calculated, in a supercell of 48 atoms whose images lie 9.7 Å apart. There, at one mean-value k-point, away from Γ, VASP relaxed seven defect structures with PBEsol, and then, with r²SCAN+rVV10, the best at each charge that the defect held. A relaxation stops, often at its first step in the second functional, once it is predicted to gain under 4 meV more in the first or 8 meV in the second, and that gain is counted. One that runs out of steps may have up to 50 meV left. The size correction (after Kumagai and Oba) uses a static permittivity of 17 to 22 by axis.", "The remaining notes are on the crystal's structure and ground state.", "The gap in r²SCAN+rVV10 is typically 20 to 30% too narrow, by our tests."], "caution": "Some of these results are doubtful; see the notes after them.", "values": {"host_band_gap_eV": 1.54, "stable_charges": null, "transition_levels": [{"charges": "+2/0", "above_valence_band_eV": 0.39, "below_conduction_band_eV": 1.15}], "formation_energy_with_fermi_level_at_valence_band_top_eV": {"+2": 1.02, "+1": 1.48, "0": 1.8}, "formation_energy_with_fermi_level_in_mid_gap_eV": 1.8, "growth_for_these_energies": {"favours_the_defect": "most", "chemical_potentials_from_elements_at_0_K_eV": {"S": -0.6}, "in_equilibrium_with": ["the phases into which the crystal would decompose, in its place", "elemental Ge", "solid GeSe from Alexandria"]}, "capture_of_a_carrier": {"charge_before": 2, "captures": "electron", "zero_phonon_line_eV": 1.08, "relaxation_energy_eV": 0.5, "mean_phonon_energy_meV": 10, "huang_rhys_factor": 51.4, "classical_barrier_to_nonradiative_capture_eV": 0.17, "emission_peak_if_radiative_eV": 0.58, "emission_width_at_300_K_eV": 0.38}}, "structure": {"cell": {"a": 4.499, "b": 3.708, "c": 10.725, "beta": 90.54}, "sites": [["Ge", "2e", 0.1103, 0.25, 0.3669], ["Ge", "2e", 0.3631, 0.25, 0.8847], ["Se", "2e", 0.5082, 0.25, 0.6536], ["S", "2e", 0.9856, 0.25, 0.1462]], "relaxed_in": "r²SCAN+rVV10", "starting_structure": "an ordered model of a disordered alloy, made by putting other elements into a structure from the Materials Project or the Crystallography Open Database and relaxing it with the learned potential PET-OMat"}, "ground_state": {"method": "r²SCAN+rVV10", "program": "our DFT code", "energy_above_hull_meV_per_atom": 30, "magnetic_order": "none"}, "repeats": [{"of": "the study of a defect", "report": ["Where the record gives no value, any figure that this repeat has for it isn't a value either.", "With r²SCAN+rVV10, our DFT code recomputed the charge states that are stable or nearly so, on VASP's structures, with its own PAW files and elemental energies. The conditions of growth, the permittivity and HSE06's shift of the band edges weren't recomputed. Our DFT code's orbitals weren't examined, so VASP's runs decide which states count, and which of them move with a band edge. VASP's values are in brackets. Counting from the valence-band top, it has (+2/0) at 0.38 eV (0.39 eV). The defect's formation energy in mid-gap is 1.78 eV (1.80 eV), and its emission peaks at 0.59 eV (0.58 eV). The band is 0.38 eV wide (0.38 eV) at 300 K, but that keeps the phonons' energy from VASP's forces. The light is that of the transition that was picked from VASP's levels, and its relaxation is 0.50 eV (0.50 eV).", "VASP finds no acceptor level, and the states that our DFT code repeated give none.", "The repeat doesn't remove any doubt that the notes give."], "run_times": {"this_calculation": ["Our DFT code, r²SCAN+rVV10 single point, 5 runs (1 k-point): from 16 s (47 atoms, charged cell) to 33 s (47 atoms, spin-polarised, charged cell) on 4 vCPUs (AMD EPYC), summing to 2.0 min.", "pydefect, finite-size charge corrections, 3 runs: 3 s each on 4 vCPUs (AMD EPYC), summing to 9 s.", "Our DFT code, r²SCAN+rVV10 single point with band energies, 2 runs (8 atoms, 120 k-points): 9 s (bands at 4 k-points) and 14 s (bands at 26 k-points) on 4 vCPUs (AMD EPYC).", "Together these used 10 vCPU-minutes."]}}], "notes_on_the_results": {"notes": ["Aligned by the mean electrostatic potential, HSE06's valence-band top lies 0.16 eV below r²SCAN+rVV10's, and its conduction-band bottom 0.19 eV above r²SCAN+rVV10's, whose gap is 1.20 eV with the supercell's settings. Unless it is said below, a deep level stays put while those edges move, so its depth changes by that edge's shift.", "The level (+2/0) takes more than one electron at once, but there the charge +1 lies 0.07 eV higher, so near that a negative U isn't shown.", "At a charge of +2, its 3 nearest Ge (at first 2.44 Å away) move by 0.5 to 0.8 Å outwards. At a charge of 0, its 3 nearest Ge (at first 2.44 Å away) move by up to 0.7 Å outwards and 0.7 Å inwards.", "These energies put the crystal 30 meV per atom above its competing phases of other formulas, so it is taken as level with them, which narrows the chemical potentials' range or fixes them.", "At a charge of +2 the defect can capture an electron from the conduction-band bottom, which frees 1.08 eV. The atoms then move, by 10.5 amu^½ Å in mass-weighted distance, and give 0.50 eV to phonons, so the emission peaks at 0.58 eV. Of that relaxation, 0.04 eV is the correction for the cell's size, mostly for the ions' polarisation beyond it. The motion and its forces are only those within the cell. By the forces that set off that motion, the phonons' mean energy is 10 meV, and so the Huang–Rhys factor is 51. That makes the band 0.16 eV wide at half its height in the cold, and 0.38 eV at 300 K. The two states' parabolas cross 0.17 eV up, which is the classical barrier to capture without light. Any error in HSE06's gap passes into these energies. This capture is at the level (+2/+1), 0.46 eV above the valence-band top and 1.08 eV below the conduction-band bottom. That isn't among the levels above, since the state at a charge of +1 misses being stable by 0.07 eV where it comes nearest. In that state, with one unpaired electron and 48% of the atoms' spin on one Ge, its 3 nearest Ge (at first 2.44 Å away) move by up to 0.8 Å outwards and 0.3 Å inwards. Stiff modes rule the phonons' mean energy, so the Huang–Rhys factor is a lower bound. In our tests in GaN, this method's emission peaks were 0.15 to 0.9 eV too low.", "No run was made at a negative charge, since the search stops where PBEsol shows no level of the defect's own for more electrons, so such a state isn't ruled out.", "A separate search, for the crystal's doping limits, found this defect lower, with a formation energy at the valence-band top of 2.76 eV at a charge of −1 and 3.82 eV at −2. So which charges are stable isn't settled, nor is any level or energy that this undercuts.", "These numbers aren't settled, and are only for information. The charges that came out stable are +2 and 0."]}, "run_times": {"this_property": ["Our DFT code, r²SCAN single point, 2 runs (8 atoms): 7 s (60 k-points) and 12 s (200 k-points) on 4 vCPUs (AMD EPYC).", "Our DFT code, r²SCAN single point with band energies, 3 runs (8 atoms): from 6 s (60 k-points, bands at 24 k-points) to 16 s (60 k-points, bands at 110 k-points) on 4 vCPUs (AMD EPYC), summing to 33 s.", "Our DFT code, HSE06 single point with band energies (8 atoms, 96 k-points, bands at 4 k-points): 1.8 min on 16 vCPUs (AMD EPYC).", "Our DFT code, r²SCAN DFPT Γ-point phonons, permittivity and Born charges with their ground state (8 atoms, 120 k-points, 360-point k-mesh for the density and further k-points of its own for the field's response): 2.0 min on 16 vCPUs (AMD EPYC).", "pydefect, finite-size charge corrections, 8 runs: 2 s each on 4 vCPUs, summing to 16 s.", "Its runs, timed or not, include those on the perfect crystal, and any on an element, but not those behind its hull of competing phases."]}}